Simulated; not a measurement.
{"formula": "SrFe2AsN", "space_group": "Cmcm", "property": "plasma frequency and Fermi velocity", "method": {"name": "r²SCAN", "program": "The DFT code and BoltzTraP2 26.3.1", "known_error": "In our tests on 28 metals, its plasma frequencies missed the measured ones by 13% in the median and were mostly too high, most of all in the magnets Fe and FeSn, at 1.7 and 2.6 times the measured."}, "notes": ["BoltzTraP2 interpolated the bands from 5525 irreducible k-points. The sums over the Fermi surface are at 300 K, without spin–orbit coupling. The plasma frequency is Drude's, unscreened. All electrons are taken to have one mean free path λ, which isn't calculated. Correlations that make electrons heavier are left out.", "These are the figures of the magnetic order that is given, and can change much with that order.", "The remaining notes are on the crystal's structure and ground state.", "r²SCAN can give a metal moments that are too large, or that the real one lacks, and can choose the wrong order."], "caution": "Some of these results are doubtful; see the notes after them.", "structure": {"cell": {"a": 3.797, "b": 11.11, "c": 7.375}, "sites": [["Sr", "4c", 0, 0.4582, 0.25], ["Fe", "8f", 0, 0.1625, 0.0503], ["As", "4c", 0, 0.7317, 0.25], ["N", "4a", 0, 0, 0]], "relaxed_in": "r²SCAN", "starting_structure": "a calculated one, made by putting other elements into a structure from the Materials Project or the Crystallography Open Database and relaxing it with the learned potential PET-OMat"}, "values": {"plasma_frequency_eV": 0.73, "rms_fermi_velocity_1e5_m_per_s": 1.9, "resistivity_times_mean_free_path_1e-16_ohm_m2": 204, "lowest_plasma_frequency_eV": 0.39, "highest_plasma_frequency_eV": 1.01, "resistivity_times_mean_free_path_along_best_axis_1e-16_ohm_m2": 125, "resistivity_times_mean_free_path_along_worst_axis_1e-16_ohm_m2": 413}, "ground_state": {"method": "r²SCAN", "program": "dft", "energy_above_hull_meV_per_atom": 37, "magnetic_order": "antiferromagnetic"}, "notes_on_the_results": {"notes": ["The plasma frequency is 1.01 eV along a, 0.64 along c and 0.39 along b, with a root mean square of 0.73. On their own k-mesh, these sums have 0.088 states per eV and atom at the Fermi level.", "The resistivity times λ is 125 × 10⁻¹⁶ Ω m² along a, 233 along c and 413 along b, with a harmonic mean of 204.", "In this method it has few carriers, whose number rests on a slight overlap of the bands, so these figures are only rough.", "The remaining notes are on the crystal's structure and ground state.", "The ground state's bands, in r²SCAN, touch or overlap only slightly, and that functional can close a real gap."]}, "run_times": {"this_property": ["r²SCAN single point with band energies, 25 runs (20 atoms, 300 k-points, spin-polarised): from 42 s (bands at 54 k-points) to 2.1 min (bands at 320 k-points) on 16 vCPUs (AMD EPYC), summing to 37 min.", "BoltzTraP2, band interpolation and Boltzmann transport, 5 runs (20 atoms, 8 bands): from 3 s (54 irreducible k-points) to 25 s (2,052 irreducible k-points) on 4 vCPUs (AMD EPYC), summing to 38 s.", "BoltzTraP2, band interpolation and Boltzmann transport (20 atoms, 8 bands, 5,525 irreducible k-points): 88 s on 32 vCPUs (AMD EPYC).", "Together these used 11 vCPU-hours."]}}